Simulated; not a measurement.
{"formula": "MgMnSn4", "space_group": "I4/mcm", "property": "relaxed structure and formation energy", "method": {"name": "r²SCAN", "program": "our DFT code", "known_error": "On magnetic metals in our tests, it missed measured formation enthalpies by 0.08 eV per atom and volumes by 2% on average. Its competing phases and elements may have used any of our builds. Put on one zero, their energies agreed within 0.13 meV per atom in nine of ten, but about one magnetic run in fifty ended in another state."}, "notes": ["A learned potential took the relaxation's first steps, and DFT finished it. No distortion of lower symmetry was looked for, except any that an order of spins or orbitals brings, so the crystal may be unstable against one.", "The values with spin–orbit coupling rest on a further run, with no atom moved and the spins started along c. All the others leave it out.", "The hull is built from a list of measured and predicted phases of these elements, in the same method. Most of those were relaxed by a learned potential and then loosely by DFT, which in a few left the potential's cell as it was.", "In our tests the cohesive energies of 22 transition metals missed by 0.4 eV per atom on average, and a compound carries its elements' errors in proportion.", "The states at the Fermi level are averaged over about 0.1 eV.", "Our list of phases has no other structure of this formula, so none was compared.", "r²SCAN puts grey tin, the reference for Sn, about 0.1 eV per atom too far below white tin, the metal (against the real difference in Mehl et al., arXiv:2010.07168). So a metal's formation energy can be about 0.1 eV too high for each Sn atom, as our fit to measured intermetallics also finds, with a wide scatter. That changes its energy above the hull only where elemental Sn is a competing phase.", "r²SCAN can give a metal moments that are too large, or that the real one lacks, and can choose the wrong order."], "structure": {"cell": {"a": 6.87, "c": 11.763}, "sites": [["Mg", "4c", 0, 0, 0], ["Mn", "4a", 0, 0, 0.25], ["Sn", "16l", 0.1572, 0.6572, 0.1386]], "relaxed_in": "r²SCAN", "before_relaxation": {"source": "a calculated one from the Alexandria database", "space_group": "I4/mcm", "cell": {"a": 6.787, "c": 11.426}, "sites": [["Mg", "4c", 0, 0, 0], ["Mn", "4a", 0, 0, 0.25], ["Sn", "16l", 0.158, 0.658, 0.1422]]}}, "values": {"formation_energy_eV_per_atom": 0.007, "energy_above_hull_meV_per_atom": 90, "cohesive_energy_eV_per_atom": 2.99, "band_gap_eV": 0.0, "states_at_fermi_level_per_eV_per_atom": 0.45, "unenhanced_sommerfeld_coefficient_mJ_per_K2_per_mol_of_atoms": 1.06, "density_g_per_cm3": 6.63, "volume_Å3_per_atom": 23.13, "magnetic_order": "antiferromagnetic", "kind_of_order_is_decided_in_this_method": true, "net_moment_μB_per_formula_unit": 0.0, "formation_energy_with_spin_orbit_eV_per_atom": 0.009, "band_gap_with_spin_orbit_eV": 0.0, "states_at_fermi_level_with_spin_orbit_per_eV_per_atom": 0.45, "dimensions_of_bonding": 3, "is_polar": false, "nearest_neighbours_Å": {"Mn–Sn": 2.9, "Mg–Mn": 2.94}, "neighbours": {"Mg": "2 Mn at 2.94 Å and 8 Sn at 3.06 Å", "Mn": "8 Sn at 2.90 Å and 2 Mg at 2.94 Å", "Sn": "2 Mn at 2.90 Å, 5 Sn at 3.05 to 3.40 Å and 2 Mg at 3.06 Å"}, "lowest_mixture_of_other_formulas": [{"formula": "MgMnSn", "space_group": "P4/nmm", "share_of_atoms": 0.5, "formation_energy_eV_per_atom": -0.166, "structure_is_by_analogy": true}, {"formula": "Sn", "share_of_atoms": 0.5}], "energy_above_that_mixture_meV_per_atom": 90}, "repeats": [{"of": "relaxation and ground state", "report": ["VASP relaxed MgMnSn₄ again in r²SCAN, from our DFT code's structure but with its own starting spins, with VASP's own PAW files and energies of the elements. Our DFT code's values are in brackets.", "It has space group I4/mcm, with a = 6.889 Å (6.870 Å), c = 11.745 Å (11.763 Å), and no atom shifted by more than 0.007 Å within the cell.", "Formation energy: 0.005 eV per atom (0.007).", "Volume: 23.22 Å³ per atom (23.13).", "Gap: 0.00 eV (0.00).", "Net moment: 0.00 μB per formula unit (0.00).", "Largest site moment: 3.67 μB (3.63).", "Magnetism: antiferromagnetic, with no net moment. Spins are opposed in all of the Mn–Mn pairs at 4.87 Å and in all at 5.87 Å. The spins form alternating (101) layers, 3.0 Å apart. The moments within atomic spheres, whose radii are about 0.4 of each atom's shortest bond and so grow with it, are Mn ±3.67 μB.", "This is the lowest state found from seven collinear starts. On the structure relaxed from parallel spins, rougher runs with fewer k-points give the states these energies in meV per Mn, by the share of Mn–Mn pairs that are opposed: this order (all at 4.90 Å and all at 5.86 Å), −98; all at 4.90 Å and none at 5.86 Å, −97; half at 4.90 Å and all at 5.86 Å, −95; half at 4.90 Å and none at 5.86 Å, −93; parallel, 0. With each relaxed and with the full k-points, this state lies 127 meV per Mn below parallel spins. The list leaves out further states, from −63 up."], "run_times": {"this_calculation": ["The learned potential PET-OMat, finite-difference Hessian to precondition DFT's relaxation, 5 runs: from 8 s to 10 s (both of those: 12 atoms) on 4 vCPUs, summing to 45 s."]}}], "notes_on_the_results": {"notes": ["The formation energy is relative to hcp Mg, antiferromagnetic δ-Mn (lower in r²SCAN than its usual form) and grey Sn."]}, "run_times": {"relaxation_and_ground_state": ["The learned potential PET-OMat, first guess at the structure, which DFT may not use (12 atoms): 8 s on 4 vCPUs (Intel Xeon).", "Our DFT code, r²SCAN single point, 4 runs (12 atoms, spin-polarised): from 9 s (32 k-points) to 25 s (200 k-points, light settings) on 4 vCPUs, summing to 78 s.", "Our DFT code, r²SCAN single point, 7 runs (spin-polarised): from 11 s (24 atoms, 100 k-points, light settings) to 33 s (24 atoms, 108 k-points, light settings) on 16 vCPUs, summing to 2.0 min.", "Our DFT code, r²SCAN relaxation, 2 runs (12 atoms, spin-polarised): 16 s (144 k-points, 6 steps) and 18 s (128 k-points, 5 steps) on 16 vCPUs (AMD EPYC).", "Our DFT code, r²SCAN single point with band energies (12 atoms, 7×7×7 k-mesh, bands at 90 k-points, spin-polarised): 31 s on 16 vCPUs (Intel Xeon).", "Our DFT code, r²SCAN single point with density of states (12 atoms, 75 k-points, 600-point k-mesh for the density of states, spin-polarised): 19 s on 16 vCPUs (AMD EPYC).", "Our DFT code, r²SCAN+SOC single point with density of states (12 atoms, 75 k-points, 600-point k-mesh for the density of states): 48 s on 16 vCPUs (AMD EPYC).", "Together these used 73 vCPU-minutes."]}}